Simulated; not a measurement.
{"series": "A free film of tetragonal (P4₂/nmc) ZrO2 with (001) faces, with its lattice free, bare", "what_changes": "the thickness", "about": "These values are gathered from the members' own records, and the series may have further members that aren't given here. A pair of members is compared in the methods that have both. The methods disagree on it if two put it in opposite orders, each by more than any stated margin, and it's otherwise too close to tell if one is within that margin. Signs are counted likewise. A percentage is null where the mean size is within the margin. Agreement between methods doesn't show that they're right.", "quantities": [{"quantity": "the film's energy over the compound's usual crystal, in meV per cation", "methods_and_checks": ["Single points, in VASP unless another code is named, on r²SCAN+rVV10 structures that the learned potential PET-MAD searched, at 0 K with static nuclei. One-shot HSE06 is HSE06's energy and levels on r²SCAN+rVV10's orbitals, without self-consistency. r²SCAN+rVV10's bare surface energies, as means over Wulff shapes, against 17 measured on oxides, nearly all by calorimetry on powders: 28% off on average (our mark is 25%), and 7 are too large in size; the changes between them are 79% off (mark 50%), and 37 of 49 go the right way. This missed our marks. The measurements disagree too: monoclinic ZrO2 has 3.45 J/m² by its heat of solution (Radha et al., 2009), and 1.93 by that of adsorbing water (Drazin and Castro, 2015). r²SCAN+rVV10's shifts of the outer atoms, against 18 from diffraction on TiO2, Al2O3, MgO and ZnO: 64% off on average (our mark is 40%), and 12 are too large in size; 16 of 18 have the right sign. This missed our marks. A search with twice the effort, from another seed, found a lower form, by over 0.02 J/m², in 0 of 40 bare films that keep their phase. The largest gain was 0.00 J/m², or 0% of their mean surface energy. The records give the forms so found, but a film with no such start may have missed as much."], "members": [{"member": "2 layers", "r²SCAN+rVV10": 853.5, "r²SCAN": 683.8, "PBEsol": 639.7, "LDA": 831.0, "one-shot HSE06": 570.5, "HSE06": 573.1}, {"member": "4 layers", "note": "It narrowly fails our marks, and is counted as having left its phase, though it may only be a distorted form of that. The levels' k-mesh misses the film's lowest empty level, so its electron affinity and gap aren't given.", "r²SCAN+rVV10": 543.1, "r²SCAN": 458.3, "PBEsol": 435.6, "LDA": 526.7, "one-shot HSE06": 412.4, "HSE06": 413.3}, {"member": "6 layers", "note": "It has left its phase, as it was cut.", "r²SCAN+rVV10": 373.7, "r²SCAN": 311.5, "PBEsol": 291.0, "LDA": 359.2, "one-shot HSE06": 275.0, "HSE06": 275.1}, {"member": "8 layers", "note": "It has left its phase, as it was cut. The levels' k-mesh misses the film's lowest empty level, so its electron affinity and gap aren't given.", "r²SCAN+rVV10": 323.8, "r²SCAN": 287.8, "PBEsol": 274.4, "LDA": 312.1, "one-shot HSE06": 273.6, "HSE06": 273.5}], "agreement": {"margin": 8.0, "all methods": {"on_each_member's_sign": {"agree": 4, "disagree": 0}, "on_each_pair's_order": {"agree": 5, "disagree": 0, "too_close_to_tell": 1}}, "r²SCAN against r²SCAN+rVV10": {"on_each_member's_sign": {"agree": 4, "disagree": 0}, "on_each_pair's_order": {"agree": 6, "disagree": 0}, "mean_difference": -88.2, "mean_absolute_difference_as_percent_of_the_mean_size": 16.8, "mean_absolute_difference_in_changes_between_members_as_percent_of_their_mean_size": 24.1}, "PBEsol against r²SCAN+rVV10": {"on_each_member's_sign": {"agree": 4, "disagree": 0}, "on_each_pair's_order": {"agree": 6, "disagree": 0}, "mean_difference": -113.0, "mean_absolute_difference_as_percent_of_the_mean_size": 21.7, "mean_absolute_difference_in_changes_between_members_as_percent_of_their_mean_size": 29.5}, "LDA against r²SCAN+rVV10": {"on_each_member's_sign": {"agree": 4, "disagree": 0}, "on_each_pair's_order": {"agree": 6, "disagree": 0}, "mean_difference": -16.3, "mean_absolute_difference_as_percent_of_the_mean_size": 3.1, "mean_absolute_difference_in_changes_between_members_as_percent_of_their_mean_size": 2.0}, "one-shot HSE06 against r²SCAN+rVV10": {"on_each_member's_sign": {"agree": 4, "disagree": 0}, "on_each_pair's_order": {"agree": 5, "disagree": 0, "too_close_to_tell": 1}, "mean_difference": -141.0, "mean_absolute_difference_as_percent_of_the_mean_size": 26.9, "mean_absolute_difference_in_changes_between_members_as_percent_of_their_mean_size": 41.5}, "HSE06 against r²SCAN+rVV10": {"on_each_member's_sign": {"agree": 4, "disagree": 0}, "on_each_pair's_order": {"agree": 5, "disagree": 0, "too_close_to_tell": 1}, "mean_difference": -140.0, "mean_absolute_difference_as_percent_of_the_mean_size": 26.7, "mean_absolute_difference_in_changes_between_members_as_percent_of_their_mean_size": 41.0}}}, {"quantity": "the film's gap, in eV", "methods_and_checks": ["Single points, in VASP unless another code is named, on r²SCAN+rVV10 structures that the learned potential PET-MAD searched, at 0 K with static nuclei. One-shot HSE06 is HSE06's energy and levels on r²SCAN+rVV10's orbitals, without self-consistency. The crystals' ionisation energies in HSE06, one-shot or self-consistent, against 9 from photoemission on oxides and GaN: 7% off on average (our mark is 10%), and 3 are too large in size; the changes between them are 71% off (mark 50%), and 24 of 27 go the right way. This missed our marks. A search with twice the effort, from another seed, found a lower form, by over 0.02 J/m², in 0 of 40 bare films that keep their phase. The largest gain was 0.00 J/m², or 0% of their mean surface energy. The records give the forms so found, but a film with no such start may have missed as much. One-shot gaps are wider than self-consistent ones by 10% in TiO2, 32% in CeO2, and within 5% of them in our other compounds that had both."], "members": [{"member": "2 layers", "r²SCAN+rVV10": 5.08, "one-shot HSE06": 6.34, "HSE06": 6.22}, {"member": "4 layers", "note": "It narrowly fails our marks, and is counted as having left its phase, though it may only be a distorted form of that. The levels' k-mesh misses the film's lowest empty level, so its electron affinity and gap aren't given."}, {"member": "6 layers", "note": "It has left its phase, as it was cut.", "r²SCAN+rVV10": 4.61, "one-shot HSE06": 5.86, "HSE06": 5.75}, {"member": "8 layers", "note": "It has left its phase, as it was cut. The levels' k-mesh misses the film's lowest empty level, so its electron affinity and gap aren't given."}], "agreement": {"margin": 0.05, "all methods": {"on_each_member's_sign": {"agree": 2, "disagree": 0}, "on_each_pair's_order": {"agree": 1, "disagree": 0}}, "one-shot HSE06 against r²SCAN+rVV10": {"on_each_member's_sign": {"agree": 2, "disagree": 0}, "on_each_pair's_order": {"agree": 1, "disagree": 0}, "mean_difference": 1.25, "mean_absolute_difference_as_percent_of_the_mean_size": 25.9, "mean_absolute_difference_in_changes_between_members_as_percent_of_their_mean_size": 2.1}, "HSE06 against r²SCAN+rVV10": {"on_each_member's_sign": {"agree": 2, "disagree": 0}, "on_each_pair's_order": {"agree": 1, "disagree": 0}, "mean_difference": 1.14, "mean_absolute_difference_as_percent_of_the_mean_size": 23.5, "mean_absolute_difference_in_changes_between_members_as_percent_of_their_mean_size": 0.0}}}, {"quantity": "the mean strain of the free lattice, in per cent", "methods_and_checks": ["Single points, in VASP unless another code is named, on r²SCAN+rVV10 structures that the learned potential PET-MAD searched, at 0 K with static nuclei. One-shot HSE06 is HSE06's energy and levels on r²SCAN+rVV10's orbitals, without self-consistency. It hasn't been checked against measurements. A search with twice the effort, from another seed, found a lower form, by over 0.02 J/m², in 0 of 40 bare films that keep their phase. The largest gain was 0.00 J/m², or 0% of their mean surface energy. The records give the forms so found, but a film with no such start may have missed as much."], "members": [{"member": "2 layers", "r²SCAN+rVV10": 0.58}, {"member": "4 layers", "note": "It narrowly fails our marks, and is counted as having left its phase, though it may only be a distorted form of that. The levels' k-mesh misses the film's lowest empty level, so its electron affinity and gap aren't given.", "r²SCAN+rVV10": 0.36}, {"member": "6 layers", "note": "It has left its phase, as it was cut.", "r²SCAN+rVV10": 1.22}, {"member": "8 layers", "note": "It has left its phase, as it was cut. The levels' k-mesh misses the film's lowest empty level, so its electron affinity and gap aren't given.", "r²SCAN+rVV10": 0.54}]}]}